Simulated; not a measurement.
{"formula": "Mg4CdSe5", "space_group": "P3m1", "property": "second-order optical susceptibility", "method": {"name": "r²SCAN perturbation theory to third order, for the electrons at low frequency with the ions held, on the structure from r²SCAN+rVV10", "program": "The DFT code, with our own scripts for the figures over directions", "known_error": "In our tests on 17 crystals with gaps over 1.5 eV in r²SCAN, a main entry was typically 15% from the one measured with infrared light and at worst 3 times it, in NaNO₂, and small entries were far rougher."}, "notes": ["The response has local fields but no excitons, and keeps r²SCAN's own gap, which is about 2.2 eV on its k-mesh, though a mesh can miss the band edges.", "d is half of χ⁽²⁾, in Voigt's notation with x along a and z along c. Symmetry, and Kleinman's at low frequency, gives the entries that aren't listed, and all change sign in the inverted crystal.", "A powder's d is Kurtz and Perry's root mean square over orientations, which ignores phase matching. The largest d is a size, without its sign.", "The remaining notes are on the crystal's structure and ground state.", "The gap in r²SCAN+rVV10 is typically 20 to 30% too narrow, by our tests."], "values": {"powder_d_pm_per_V": 3.29, "largest_d_with_pump_and_harmonic_polarised_alike_pm_per_V": 4.61, "light_polarised_for_that_d": "at θ = 68° from z and φ = 30° from x", "d_pm_per_V": {"d33": -3.92, "d22": -2.75, "d31": 2.72}, "refractive_indices_for_light_polarised": {"across c": 2.141, "along c": 2.149}, "miller_ratio_pm_per_V": 0.071}, "structure": {"cell": {"a": 4.232, "c": 34.205}, "sites": [["Mg", "1a", 0, 0, 0], ["Mg", "1a", 0, 0, 0.1974], ["Mg", "1a", 0, 0, 0.395], ["Mg", "1a", 0, 0, 0.5926], ["Mg", "1a", 0, 0, 0.7964], ["Mg", "1b", "1/3", "2/3", 0.0986], ["Mg", "1b", "1/3", "2/3", 0.2962], ["Mg", "1b", "1/3", "2/3", 0.4938], ["Cd", "1b", "1/3", "2/3", 0.6932], ["Cd", "1b", "1/3", "2/3", 0.8968], ["Se", "1a", 0, 0, 0.1222], ["Se", "1a", 0, 0, 0.3198], ["Se", "1a", 0, 0, 0.5174], ["Se", "1a", 0, 0, 0.7212], ["Se", "1a", 0, 0, 0.9248], ["Se", "1b", "1/3", "2/3", 0.0234], ["Se", "1b", "1/3", "2/3", 0.221], ["Se", "1b", "1/3", "2/3", 0.4186], ["Se", "1b", "1/3", "2/3", 0.6158], ["Se", "1b", "1/3", "2/3", 0.8194]], "relaxed_in": "r²SCAN+rVV10", "starting_structure": "a calculated one from the Alexandria database"}, "ground_state": {"method": "r²SCAN+rVV10", "program": "dft", "energy_above_hull_meV_per_atom": 17, "magnetic_order": "none"}, "notes_on_the_results": {"notes": ["Miller's ratio is the powder's d over the cube of the mean linear susceptibility. The run bounds its own numerical error at 0.01 pm/V in an entry of d."]}, "run_times": {"this_property": ["r²SCAN DFPT Raman tensors and χ⁽²⁾ with their ground state (20 atoms, 36 k-points, 162-point k-mesh for the density and further k-points of its own for the field's response): 25 s on one H100 GPU."]}}